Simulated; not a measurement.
{"material": "amorphous SiO₂/largely crystalline HfO₂ with an oxide layer of 50% Ba and 50% Pa", "family": "dipole layers between amorphous silica and largely crystalline hafnia", "design": {"dopant": "Ba", "codopant": "Pa", "share": 50}, "added_cations_1e14_per_cm2": {"Ba": 3.63, "Pa": 3.63}, "method": "Learned potentials made this structure. NEP89 quenched the two films, and PET-MAD relaxed them, and then, with every mass set to 25 u, melted the middle of the stack at 5000 K, held it at 3200 K for 4.5 ps, cooled it to 1400 K in 9 ps and then to 100 K, and relaxed it. r²SCAN at 500 eV (PAW, Γ point, dipole correction) then relaxed it for up to 12 steps, towards 0.12 eV/Å. Atoms tagged 0 stayed where the potentials put them, and those tagged 2 moved as one body. The undoped stacks' and crystalline oxides' values were calculated beforehand in the DFT code, with the same PAW files. A threshold shift is the vacuum step of a blank, which is the same stack with a layer of HfO₂, less this stack's.", "check_against_measurements": "This method missed its check: for six elements, differences between mean shifts were 0.32 V off, where 0.25 was allowed and predicting no change gives 0.44. That supports a large change's direction, and not its size. The other quantities are unchecked. No measured shift was compared for Ba. No measured shift was compared for Pa.", "limits": "There is no silicon channel, gate metal or fixed charge, and the layer was put at the interface by hand. The potentials have no explicit long-range electrostatics. PET-MAD's energies favour large dipoles more than r²SCAN's do, so it probably exaggerates differences between layers. The slab's free faces can set its gap. The melt's height is fixed by an assumed volume for each oxide, which the added thickness mostly repeats.", "note": "This is one small glass. Its step scatters from glass to glass by 0.6 to 1.2 V, depending on the layer, so only the mean of many is a prediction. A state's shares are as the DFT code divides it among the atoms, and another division would give other shares.", "zero_of_the_shifts": "The blank only adds HfO₂ to HfO₂, which should shift nothing, yet its vacuum step lies 0.26 ± 0.05 V from that of the stack with no layer, for an unknown cause. So the zero of these shifts is unsure by about that much, and those from the blank were mostly more negative than the measured ones.", "threshold_shift_of_all_cells_V": {"mean": -0.665, "standard_error": 0.073, "cells": 128, "mean_from_the_stack_with_no_layer": -0.401}, "r2SCAN": {"vacuum_step_hafnia_less_silica_eV": -0.617, "slab_gap_eV": 2.905, "highest_filled_state_shares": {"Si": 0.0, "O": 0.93, "Hf": 0.04, "Ba": 0.0, "Pa": 0.03}, "lowest_empty_state_shares": {"Si": 0.0, "O": 0.13, "Hf": 0.03, "Ba": 0.0, "Pa": 0.84}, "threshold_shift_V": -0.004, "largest_force_left_eV_per_angstrom": 0.116, "dopants": {"Ba": {"effective_coordination_number": 5.98, "oxygen_bond_angstrom": 2.749, "share_of_its_oxygens_on_Si": 0.58, "share_of_its_oxygens_on_Hf": 0.42}, "Pa": {"effective_coordination_number": 5.52, "oxygen_bond_angstrom": 2.188, "share_of_its_oxygens_on_Si": 0.29, "share_of_its_oxygens_on_Hf": 0.67}}, "Si_O_Si_bridges": 43, "oxygens_on_one_Si": 10, "O_O_bonds": 0}, "structure_from_the_learned_potentials": {"cell_angstrom": [10.5, 10.5, 30.0], "elements": "Si O O Si Si O O O O Si O O O Si O Si O Si O O O O Si O Si Si Si Si O O Si O O O Si Si Si Si O O O O Si O O O Si O O O O O O O O Si O O O O O O O O O Si O Si O Si O Si O O O Hf O O Hf O Hf Hf Hf O O Hf Hf O Hf O O O Hf O Hf O O O O O Hf Hf O O Hf O Hf O O O O O O Hf Hf O O Hf O O O O O Hf O Hf O O O Hf O Hf O O O Hf Hf O O Hf O O O O O O Ba O Pa O Ba O O O Pa Pa O Pa O O Ba O O Ba O O", "tags": "0111101011101010110111000111001100110100100001010011111111011110001000012122112121212112222112111121222122111121111221221211222222122112121121211111111111111111111111", "positions_angstrom": [[6.169, 8.598, 8.588], [10.128, 8.636, 13.063], [10.194, 3.269, 9.546], [8.294, 1.175, 11.83], [8.385, 5.674, 11.836], [3.147, 6.063, 6.829], [2.958, 1.451, 11.85], [7.966, 6.501, 6.086], [5.539, 8.155, 10.05], [4.391, 7.437, 13.685], [9.08, 1.675, 13.17], [3.481, 0.656, 8.249], [4.748, 3.41, 11.463], [1.668, 5.991, 7.519], [1.81, 9.107, 14.896], [1.436, 3.488, 6.22], [10.003, 0.045, 15.106], [1.145, 0.044, 15.114], [7.749, 8.847, 8.78], [1.567, 1.115, 13.885], [4.99, 1.122, 10.263], [1.346, 7.084, 11.693], [9.06, 3.06, 6.566], [9.16, 4.525, 7.21], [2.323, 1.757, 8.436], [0.34, 3.895, 10.875], [6.187, 3.371, 12.31], [2.119, 6.273, 10.565], [2.502, 4.258, 5.207], [5.231, 5.897, 5.429], [8.713, 7.758, 9.568], [9.759, 4.932, 11.417], [0.892, 1.212, 8.958], [1.892, 6.64, 8.999], [4.798, 7.47, 11.312], [9.031, 1.32, 14.81], [6.396, 6.218, 6.573], [9.855, 9.434, 11.722], [6.425, 4.864, 7.51], [9.197, 1.808, 7.599], [8.68, 6.27, 13.289], [5.918, 7.503, 7.429], [6.14, 3.351, 6.933], [2.119, 2.193, 6.884], [5.834, 2.175, 8.003], [3.0, 2.754, 9.538], [3.899, 4.96, 5.856], [1.72, 0.815, 16.424], [10.445, 3.09, 5.625], [4.702, 3.563, 6.184], [4.15, 8.558, 12.418], [0.535, 0.075, 11.618], [1.739, 4.7, 10.752], [7.175, 3.385, 18.774], [7.211, 4.524, 11.817], [3.908, 2.218, 10.777], [3.722, 6.432, 10.732], [8.869, 1.277, 10.282], [7.493, 2.953, 6.051], [5.747, 3.483, 13.824], [8.018, 6.822, 10.717], [9.854, 8.641, 10.307], [0.734, 2.706, 11.919], [9.209, 6.753, 8.417], [0.376, 6.528, 6.599], [5.028, 0.92, 8.667], [8.324, 10.053, 11.961], [9.854, 1.72, 9.082], [5.696, 10.062, 8.167], [9.309, 6.097, 6.969], [1.32, 4.409, 7.58], [1.37, 1.27, 12.297], [7.354, 10.185, 22.975], [6.163, 0.998, 19.784], [2.1, 2.45, 24.741], [5.604, 3.821, 23.266], [5.62, 3.524, 21.037], [8.373, 0.788, 17.938], [3.856, 6.405, 24.368], [1.653, 6.426, 20.597], [2.104, 3.82, 23.268], [3.092, 2.032, 17.251], [9.103, 9.071, 23.268], [3.797, 0.342, 18.278], [5.606, 5.259, 24.792], [7.491, 2.523, 20.588], [0.468, 8.098, 20.614], [7.352, 7.659, 22.784], [0.356, 6.406, 24.368], [0.351, 7.658, 22.784], [9.104, 7.701, 24.741], [5.789, 6.341, 20.65], [9.474, 6.77, 17.431], [5.605, 0.01, 24.791], [0.746, 1.712, 20.46], [0.374, 5.456, 18.438], [9.476, 6.482, 20.74], [8.975, 3.877, 21.205], [2.101, 7.7, 24.743], [2.827, 1.192, 20.796], [2.103, 9.07, 23.27], [7.355, 6.406, 24.368], [3.848, 7.658, 22.785], [3.796, 5.129, 19.782], [0.354, 1.157, 24.366], [0.354, 10.184, 22.978], [9.022, 10.097, 19.379], [4.586, 3.076, 18.482], [5.12, 8.028, 14.978], [7.506, 1.156, 15.3], [0.35, 2.408, 22.782], [1.789, 3.706, 21.145], [3.112, 6.548, 14.103], [0.152, 4.873, 20.382], [7.595, 7.339, 20.625], [9.104, 0.009, 24.792], [3.847, 2.408, 22.782], [5.805, 4.961, 19.025], [0.355, 4.935, 22.979], [2.104, 0.008, 24.792], [0.534, 10.335, 19.812], [5.601, 2.451, 24.737], [9.063, 8.923, 21.169], [3.712, 6.946, 20.715], [2.106, 5.258, 24.793], [3.854, 1.157, 24.366], [9.101, 2.451, 24.737], [3.854, 4.934, 22.978], [5.601, 7.701, 24.74], [9.104, 3.822, 23.266], [9.031, 1.18, 20.645], [7.354, 1.158, 24.364], [3.853, 10.184, 22.978], [7.351, 8.802, 19.206], [2.347, 8.814, 21.131], [5.603, 9.072, 23.267], [3.628, 3.134, 20.315], [7.349, 2.41, 22.781], [2.049, 2.495, 18.9], [6.42, 7.892, 17.592], [9.105, 5.26, 24.792], [10.095, 8.257, 18.737], [7.355, 4.937, 22.976], [7.552, 6.302, 18.806], [5.37, 6.126, 17.413], [5.519, 8.945, 21.216], [3.028, 3.883, 13.866], [8.998, 4.898, 16.698], [0.141, 3.673, 17.105], [0.326, 6.986, 16.03], [5.434, 0.064, 14.217], [7.921, 7.587, 16.428], [6.845, 1.886, 11.958], [5.464, 6.64, 12.615], [6.41, 1.324, 17.498], [4.245, 10.168, 20.111], [2.165, 3.652, 16.364], [0.556, 6.912, 13.787], [4.798, 1.775, 16.124], [10.259, 3.075, 19.248], [2.828, 7.597, 16.751], [0.793, 5.014, 14.072], [4.061, 8.086, 19.122], [7.01, 5.424, 15.022], [5.961, 9.799, 17.052], [9.749, 2.554, 15.578]]}, "structure_after_r2SCAN": {"cell_angstrom": [10.5, 10.5, 30.0], "elements": "Si O O Si Si O O O O Si O O O Si O Si O Si O O O O Si O Si Si Si Si O O Si O O O Si Si Si Si O O O O Si O O O Si O O O O O O O O Si O O O O O O O O O Si O Si O Si O Si O O O Hf O O Hf O Hf Hf Hf O O Hf Hf O Hf O O O Hf O Hf O O O O O Hf Hf O O Hf O Hf O O O O O O Hf Hf O O Hf O O O O O Hf O Hf O O O Hf O Hf O O O Hf Hf O O Hf O O O O O O Ba O Pa O Ba O O O Pa Pa O Pa O O Ba O O Ba O O", "tags": "0111101011101010110111000111001100110100100001010011111111011110001000012122112121212112222112111121222122111121111221221211222222122112121121211111111111111111111111", "positions_angstrom": [[6.169, 8.598, 8.588], [10.013, 8.674, 13.014], [10.222, 3.277, 9.508], [8.284, 1.252, 11.819], [8.426, 5.717, 11.807], [3.147, 6.063, 6.829], [2.958, 1.493, 11.796], [7.966, 6.501, 6.086], [5.526, 8.176, 10.041], [4.249, 7.642, 13.646], [9.13, 1.732, 13.118], [3.481, 0.656, 8.249], [4.762, 3.461, 11.402], [1.668, 5.991, 7.519], [1.732, 9.134, 14.661], [1.436, 3.488, 6.22], [10.047, 0.204, 15.117], [1.183, 0.096, 15.026], [7.749, 8.847, 8.78], [1.596, 1.202, 13.849], [5.006, 1.142, 10.259], [1.314, 7.07, 11.685], [9.06, 3.06, 6.566], [9.16, 4.525, 7.21], [2.323, 1.757, 8.436], [0.352, 3.913, 10.834], [6.19, 3.494, 12.27], [2.119, 6.282, 10.561], [2.502, 4.258, 5.207], [5.231, 5.897, 5.429], [8.737, 7.792, 9.554], [9.774, 4.953, 11.358], [0.892, 1.212, 8.958], [1.892, 6.64, 8.999], [4.74, 7.552, 11.3], [9.089, 1.494, 14.776], [6.396, 6.218, 6.573], [9.822, 9.5, 11.686], [6.425, 4.864, 7.51], [9.197, 1.808, 7.599], [8.76, 6.279, 13.26], [5.918, 7.503, 7.429], [6.14, 3.351, 6.933], [2.119, 2.193, 6.884], [5.834, 2.175, 8.003], [3.022, 2.78, 9.495], [3.899, 4.96, 5.856], [1.951, 0.664, 16.344], [10.445, 3.09, 5.625], [4.702, 3.563, 6.184], [4.005, 8.666, 12.311], [0.532, 0.119, 11.606], [1.764, 4.703, 10.734], [7.386, 3.664, 18.55], [7.204, 4.63, 11.729], [3.928, 2.254, 10.744], [3.72, 6.446, 10.739], [8.843, 1.34, 10.268], [7.493, 2.953, 6.051], [5.728, 3.706, 13.761], [8.056, 6.888, 10.72], [9.864, 8.726, 10.255], [0.736, 2.751, 11.901], [9.209, 6.753, 8.417], [0.376, 6.528, 6.599], [5.028, 0.92, 8.667], [8.289, 10.13, 11.911], [9.854, 1.72, 9.082], [5.696, 10.062, 8.167], [9.309, 6.097, 6.969], [1.32, 4.409, 7.58], [1.382, 1.318, 12.263], [7.644, 10.543, 22.731], [6.335, 1.355, 19.727], [2.391, 2.808, 24.497], [5.895, 4.179, 23.022], [5.904, 3.923, 20.803], [8.418, 1.094, 17.776], [4.146, 6.763, 24.124], [1.906, 6.842, 20.195], [2.394, 4.178, 23.024], [3.169, 2.104, 17.064], [9.394, 9.429, 23.024], [4.213, 0.737, 18.215], [5.897, 5.618, 24.548], [7.74, 2.868, 20.364], [0.711, 8.485, 20.353], [7.643, 8.017, 22.54], [0.646, 6.764, 24.124], [0.642, 8.016, 22.54], [9.394, 8.059, 24.497], [6.01, 6.695, 20.452], [9.373, 7.154, 17.36], [5.896, 0.368, 24.547], [0.935, 2.106, 20.229], [0.506, 5.913, 18.086], [9.738, 6.86, 20.443], [9.308, 4.199, 20.94], [2.391, 8.058, 24.499], [2.984, 1.489, 20.715], [2.394, 9.428, 23.026], [7.646, 6.764, 24.124], [4.139, 8.016, 22.541], [4.025, 5.454, 19.595], [0.644, 1.515, 24.122], [0.644, 10.542, 22.734], [9.246, 10.44, 19.138], [4.829, 3.427, 18.226], [4.928, 8.284, 14.93], [7.552, 1.402, 15.233], [0.64, 2.766, 22.538], [2.034, 4.087, 20.88], [3.02, 6.683, 14.055], [0.42, 5.235, 20.024], [7.824, 7.679, 20.442], [9.394, 0.367, 24.548], [4.138, 2.766, 22.538], [6.029, 5.244, 18.842], [0.646, 5.293, 22.735], [2.395, 0.367, 24.548], [0.766, 10.685, 19.584], [5.892, 2.809, 24.493], [9.304, 9.286, 20.927], [3.996, 7.29, 20.477], [2.397, 5.616, 24.549], [4.145, 1.515, 24.122], [9.392, 2.809, 24.493], [4.145, 5.292, 22.734], [5.892, 8.059, 24.496], [9.395, 4.18, 23.022], [9.304, 1.554, 20.372], [7.645, 1.516, 24.12], [4.144, 10.542, 22.734], [7.588, 9.091, 18.98], [2.641, 9.176, 20.891], [5.894, 9.43, 23.023], [3.853, 3.465, 20.046], [7.64, 2.768, 22.537], [2.393, 2.706, 18.778], [6.366, 8.298, 17.523], [9.396, 5.618, 24.548], [10.313, 8.654, 18.466], [7.645, 5.295, 22.732], [7.756, 6.555, 18.67], [5.501, 6.42, 17.277], [5.812, 9.278, 20.985], [3.05, 4.03, 13.756], [8.97, 5.28, 16.492], [0.231, 4.254, 16.602], [0.205, 7.323, 15.862], [5.55, 0.228, 14.157], [7.85, 7.92, 16.311], [6.857, 1.999, 11.973], [5.406, 6.825, 12.657], [6.456, 1.654, 17.382], [4.411, 10.55, 20.112], [2.243, 3.673, 16.17], [0.564, 7.054, 13.801], [4.845, 2.004, 15.927], [10.624, 3.501, 18.868], [2.728, 7.885, 16.783], [0.752, 5.112, 14.444], [4.382, 8.471, 18.891], [6.877, 5.779, 14.944], [6.052, 10.121, 16.809], [9.819, 2.753, 15.464]]}, "run_times": ["melt and quench of 2 cells with the learned potential PET-MAD, 64 runs (166 atoms): 2,533 to 7,048 s each on 4 vCPUs (AMD EPYC, Intel Xeon).", "r²SCAN relaxation, 128 runs (166 atoms): 292 to 1,799 s each on 16 vCPUs (AMD EPYC, Intel Xeon).", "HSE06 single point, 4 runs (166 atoms): 450 to 884 s each on 16 vCPUs (AMD EPYC, Intel Xeon)."]}